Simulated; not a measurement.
{"formula": "EuMn2O3", "space_group": "P-3m1", "property": "optical response and colour of a metal", "method": {"name": "r²SCAN+U (U = 1.7 eV on Mn)", "program": "dft", "known_error": "In our tests on 21 metals, its reflectance near 633 nm missed the measured one by 4 percentage points in the median, but by 19 to 28 in copper, TiN and AuAl₂, and in an earlier test by 38 in VN."}, "notes": ["The spectrum is that of independent particles, without local fields or spin–orbit coupling. The free electrons' damping isn't calculated, but taken as 0.1 eV. The transitions between bands are smeared by 0.1 eV, and their lifetimes, which would smooth peaks and dips, are left out.", "A reflectance is a flat surface's at normal incidence, and the colour is that of its mirror reflection in daylight. They and ε are means over polarisations. The film is free-standing and has that mean ε, and the sunlight is AM1.5G. The sphere is far smaller than the wavelength, and a value for a range is a mean over photon energy. The dip is the lowest clear local minimum from 390 to 750 nm, and its place is only rough.", "These are the figures of the magnetic order that is given, and can change much with that order. The plasma energy and colour can be far off if the moments are false. r²SCAN+U misplaces the f levels of Eu, so the transitions from or to them are unreliable.", "The remaining notes are on the crystal's structure and ground state.", "r²SCAN can make the volume of a compound of divalent Eu 5% too small.", "r²SCAN+U can choose the wrong magnetic order, or give one to a crystal that really has none."], "caution": "Some of these results are doubtful; see the notes after them.", "structure": {"cell": {"a": 3.3, "c": 7.956}, "sites": [["Eu", "1a", 0, 0, 0], ["Mn", "2d", "1/3", "2/3", 0.3469], ["O", "1b", 0, 0, 0.5], ["O", "2d", "1/3", "2/3", 0.807]], "relaxed_in": "r²SCAN+U (U = 1.7 eV on Mn)", "starting_structure": "a calculated one from the Open Quantum Materials Database"}, "values": {"unscreened_plasma_energy_of_free_electrons_eV": null, "polarisation_of_plasmon_and_onset": "none, as they are those of the mean ε", "lowest_plasmon_eV": null, "interband_onset_eV": null, "reflectance_percent": {"450 nm": 16, "550 nm": 14, "633 nm": 12, "650 nm": 12}, "permittivity_at_633_nm": {"ε1": 3.7, "ε2": 1.3}, "dip_in_reflectance": {"wavelength_nm": 620, "reflectance_percent": 12}, "interband_ε2": {"0.5 eV": 9.6, "0.75 eV": 5.2, "1 eV": 3.4, "1.25 eV": 2.7, "1.5 eV": 2.1, "2 eV": 1.1, "3 eV": 1.6, "5 eV": 2.3}, "colour_CIELAB": {"L*": 44, "a*": -4, "b*": -4, "C*": 5}, "sunlight_absorbed_by_an_opaque_piece_percent": 82, "daylight_through_a_10_nm_film_percent": 84, "width_of_hyperbolic_range_eV": 0.0, "absorption_of_a_small_sphere_in_water_um2_per_um3": {"400 to 700 nm": 6.5, "700 to 1350 nm": 8.1}, "mean_interband_ε2_from_800_to_2500_nm": 4.1}, "ground_state": {"method": "r²SCAN+U", "program": "dft", "energy_above_hull_meV_per_atom": 100, "magnetic_order": "antiferromagnetic"}, "notes_on_the_results": {"notes": ["In this method it is a semimetal, whose few free carriers depend on how the Fermi level is smeared. Their plasma energy comes out about 0.9 eV (1.1 across c and 0.0 along c), which is too rough to count as a value, and the plasmon gets none either.", "Up to 8 eV, the mean ε₂ of the transitions between bands has local peaks of 2.0 at 2.8 eV and 5.4 at 6.1 eV. It is already over 1 at 0.3 eV, the lowest energy that is looked at, so no onset is given.", "At 633 nm, depending on the polarisation, it reflects 9% across c and 18% along c, a contrast of 9 points.", "Between 0.5 and 5 eV, a small sphere of it in water absorbs with its most prominent peak at 1.40 eV, where its cross-section for each volume is 8.5 μm² per μm³ and ε is 1.9 + 3.3i for the polarisation that absorbs most. By 5 eV that cross-section has risen further, to 16. The sphere's plasmon needs ε₁ near −3.5 and a small ε₂.", "From 0.3 eV, the lowest energy that is looked at, to 0.86 eV, ε₁ is negative for one polarisation and positive for another. But to count as hyperbolic it has to be larger in size than ε₂ in both, and no such range is 0.05 eV wide. Within that stretch it comes nearest at 0.52 eV, where ε is −3.2 + 14i across c and 6.1 + 0.15i along c.", "The remaining notes are on the crystal's structure and ground state.", "Another structure of this formula, one built by analogy in space group Immm, lies 33 meV per atom below the crystal.", "The lowest calculated mixture of competing phases rests on the fitted energy of Mn, with which that metal's compounds are usually off by 0.1 eV for each of its atoms, and seldom by over 0.3. Alloys and other metal-rich compounds of Mn are left out in r²SCAN+U, and one of them might lower the mixture.", "r²SCAN puts europium's filled 4f states too high, which often closes a gap. In that functional the crystal's electrons nearly fill whole bands, so the real one may well be a semiconductor."]}, "run_times": {"this_property": ["r²SCAN+U single point with independent-particle optics (12 atoms, 900 k-points, 159 bands, k·p interpolation between the k-points, spin-polarised): 1.9 min on 16 vCPUs (Intel Xeon)."]}}